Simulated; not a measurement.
{"formula": "Nd(SO4)(OH)", "space_group": "P2_1/c", "property": "electric field gradients and quadrupole couplings", "method": {"name": "r²SCAN", "program": "our DFT code", "known_error": "In our tests on 74 crystals, 83 quadrupole couplings of various elements lay typically 10% from the measured ones, and within 25% four times in five, though small ones can be far off."}, "notes": ["The gradients are for atoms at rest. Vzz is the tensor's principal value of largest size. A coupling is the size of eQVzz/h, for the isotope's tabulated quadrupole moment Q (Stone, IAEA, INDC(NDS)-0833, 2021). A site's number counts its element's sites in the structure's order.", "Our tests had no ²H. Where water or a CH₃, NH₃ or NH₄ group turns, a measured coupling is an average, and can be far smaller.", "Any hyperfine field from the 4f moments of Nd is left out.", "The remaining notes are on the crystal's structure and ground state.", "Nd is calculated as trivalent, with its 4f electrons held in the core, so their moment and levels are left out. Its PAW file is pslibrary's, regenerated with an added f projector that was set by agreement with VASP.", "The gap in r²SCAN is usually too narrow, but the 4f levels that are left out, above all Pr's and Tb's, can really lie inside a wide gap, and make the real one narrower still."], "structure": {"cell": {"a": 4.491, "b": 12.491, "c": 7.043, "beta": 111.34}, "sites": [["Nd", "4e", 0.1642, 0.0644, 0.3019], ["H", "4e", 0.2101, 0.6543, 0.9742], ["S", "4e", 0.4052, 0.1455, 0.8869], ["O", "4e", 0.198, 0.0687, 0.9488], ["O", "4e", 0.2278, 0.2455, 0.8185], ["O", "4e", 0.2363, 0.5852, 0.0413], ["O", "4e", 0.3014, 0.6654, 0.4386], ["O", "4e", 0.4717, 0.0963, 0.7157]], "relaxed_in": "r²SCAN", "starting_structure": "a measured one from the Crystallography Open Database"}, "values": {"sites": {"Nd": {"Vzz_1e21_V_per_m2": null}, "H": {"Vzz_1e21_V_per_m2": 4.07, "asymmetry": 0.02, "isotope": "2H", "quadrupole_coupling_size_MHz": 0.282, "highest_NQR_line_MHz": 0.213}, "S": {"Vzz_1e21_V_per_m2": 1.65, "asymmetry": 0.51, "isotope": "33S", "quadrupole_coupling_size_MHz": 2.76, "highest_NQR_line_MHz": 1.44}, "O1": {"Vzz_1e21_V_per_m2": 13.7, "asymmetry": 0.29, "Vzz_axis": "towards a neighbouring S", "isotope": "17O", "quadrupole_coupling_size_MHz": 8.49, "highest_NQR_line_MHz": 2.51}, "O2": {"Vzz_1e21_V_per_m2": 13.5, "asymmetry": 0.02, "Vzz_axis": "towards a neighbouring S", "isotope": "17O", "quadrupole_coupling_size_MHz": 8.38, "highest_NQR_line_MHz": 2.51}, "O3": {"Vzz_1e21_V_per_m2": 11.4, "asymmetry": 0.17, "Vzz_axis": "towards a neighbouring H", "isotope": "17O", "quadrupole_coupling_size_MHz": 7.05, "highest_NQR_line_MHz": 2.1}, "O4": {"Vzz_1e21_V_per_m2": 13.2, "asymmetry": 0.06, "Vzz_axis": "towards a neighbouring S", "isotope": "17O", "quadrupole_coupling_size_MHz": 8.15, "highest_NQR_line_MHz": 2.44}, "O5": {"Vzz_1e21_V_per_m2": 13.6, "asymmetry": 0.18, "Vzz_axis": "towards a neighbouring S", "isotope": "17O", "quadrupole_coupling_size_MHz": 8.42, "highest_NQR_line_MHz": 2.51}}}, "ground_state": {"method": "r²SCAN", "program": "our DFT code", "energy_above_hull_meV_per_atom": 0, "magnetic_order_without_4f_moments": "none"}, "notes_on_the_results": {"notes": ["In 10²¹ V/m², Vzz comes out as +7.44 (asymmetry 0.75) at Nd. That isn't given as a value, since the 4f electrons are frozen as a round shell, which leaves out their own gradient.", "By Löwdin's projections, O1's p orbital along the axis of Vzz holds 1.44 electrons, and the two across it 1.79 each on average; O2's p orbital along the axis of Vzz holds 1.44 electrons, and the two across it 1.79 each on average; O5's p orbital along the axis of Vzz holds 1.44 electrons, and the two across it 1.78 each on average. These counts move charge from anions to cations, so they compare only between sites with like neighbours, and to about 0.03 electron. In our tests such counts followed large changes of a gradient, but not always those of about 10%."]}, "run_times": {"this_property": ["Our DFT code, r²SCAN single point with electric field gradients (32 atoms, 96 k-points): 13 s on 16 vCPUs (AMD EPYC).", "Our DFT code, r²SCAN single point (32 atoms, 96 k-points): 22 s on 16 vCPUs (AMD EPYC).", "Together these used 9.3 vCPU-minutes."]}}